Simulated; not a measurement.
{"material": "amorphous As₃₇S₃₉Se₂₄", "nominal_atomic_percent": {"As": 37.0, "S": 39.0, "Se": 24.0}, "how_its_cells_were_made": "A learned potential (a NEP) cooled 6 melts of about 99 atoms (starting temperature 1200 K) at 0.7 K/ps, under 0.3 GPa, and another, PET-MAD, annealed them. VASP, in r²SCAN+rVV10 without spin, then relaxed each glass's atoms and volume at 0 K. The melts were cooled under a load, which was chosen to bring six trial glasses near their measured densities. So fast a quench leaves more disorder than a real glass has, and the composition may really crystallise or unmix.", "cell": "Number 3 of 5. One cell's values scatter about the glass's.", "atoms_in_the_cell": {"As": 36, "S": 38, "Se": 24}, "structure": {"method": "A learned potential's quench, last relaxed in r²SCAN+rVV10 by our DFT code.", "cubic_cell_side_angstrom": 14.044, "positions_angstrom": {"As": [[10.95, 13.31, 3.89], [12.49, 9.36, 7.09], [0.89, 8.99, 1.17], [4.11, 12.79, 10.1], [0.52, 10.77, 4.57], [6.83, 4.73, 11.91], [8.14, 8.93, 1.61], [10.57, 1.97, 6.28], [5.95, 4.61, 3.8], [3.15, 3.73, 1.95], [4.94, 9.62, 13.93], [5.18, 6.27, 0.99], [5.87, 7.15, 8.7], [5.2, 8.83, 5.74], [12.16, 4.15, 13.56], [5.38, 3.96, 7.78], [10.76, 12.76, 11.33], [0.87, 4.21, 4.21], [9.86, 6.75, 13.69], [3.94, 11.18, 4.0], [4.79, 13.11, 0.45], [8.47, 9.38, 5.43], [2.13, 0.25, 12.11], [9.02, 6.12, 7.35], [13.3, 11.82, 13.86], [12.43, 8.32, 3.62], [7.35, 11.15, 8.46], [2.32, 5.25, 7.12], [0.8, 7.39, 11.95], [6.1, 12.35, 11.59], [7.89, 13.2, 2.05], [7.47, 2.9, 0.55], [9.77, 10.58, 8.5], [1.39, 8.24, 8.59], [7.7, 13.6, 8.45], [9.59, 4.57, 3.59]], "S": [[12.87, 11.94, 11.63], [12.81, 10.54, 3.16], [3.54, 11.24, 0.67], [3.48, 4.33, 8.89], [10.05, 5.65, 10.37], [12.12, 0.85, 5.04], [7.99, 7.92, 8.34], [2.77, 5.31, 3.56], [8.68, 3.73, 12.79], [7.07, 10.59, 10.64], [13.38, 8.98, 9.16], [6.14, 1.22, 5.97], [10.11, 8.84, 0.49], [13.98, 7.28, 2.33], [13.65, 8.03, 5.58], [11.93, 2.37, 8.06], [3.13, 9.23, 5.03], [10.25, 2.82, 2.28], [4.78, 8.39, 1.79], [2.94, 12.86, 5.19], [13.32, 9.56, 13.71], [5.73, 5.95, 6.76], [11.81, 13.99, 1.84], [2.44, 8.2, 10.59], [1.38, 3.38, 6.29], [2.45, 12.14, 11.52], [7.81, 3.67, 4.68], [12.07, 6.41, 13.34], [5.16, 2.81, 2.63], [2.06, 7.56, 13.82], [10.91, 6.33, 8.66], [4.72, 8.94, 7.99], [7.05, 5.78, 2.2], [9.79, 11.05, 6.26], [5.87, 10.93, 5.17], [11.21, 12.45, 0.59], [4.71, 2.62, 6.03], [3.9, 0.87, 10.82]], "Se": [[9.29, 10.22, 3.32], [1.06, 4.94, 11.59], [5.44, 3.32, 13.27], [8.05, 0.59, 0.07], [8.75, 0.34, 3.96], [5.59, 13.51, 2.74], [0.52, 5.97, 8.49], [9.21, 7.46, 11.43], [0.53, 4.07, 13.71], [1.49, 2.25, 2.95], [6.45, 6.92, 13.11], [10.92, 12.67, 8.92], [9.85, 7.37, 5.44], [5.47, 13.75, 7.49], [13.55, 11.48, 6.62], [1.2, 12.96, 3.8], [11.57, 1.04, 11.36], [7.49, 0.08, 10.76], [10.49, 2.35, 9.78], [11.05, 4.23, 5.5], [12.17, 3.87, 1.92], [2.85, 0.49, 0.43], [7.09, 3.18, 8.95], [7.15, 10.66, 0.22]]}}, "density": {"method": "The volume that VASP's r²SCAN+rVV10 gave after the learned potential's quench.", "known_error": "It was about 4% under the measured density in 32 chalcogenide glasses and films.", "g_per_cm3": 3.48}, "thermal_conductivity": {"method": "Calculated by the harmonic theory of Allen and Feldman, in r²SCAN+rVV10 without spin, by our plane-wave PAW DFT code. That relaxed the cell's atoms again at its volume, to 0.003 eV/Å, and found its force constants by perturbation theory, at 300 eV and Γ. They were interpolated to 4×4×4 wavevectors, with the long-ranged forces of the Born charges. A mode's diffusivity sums its couplings to the others by the heat flux, and we gave that sum's delta function a Gaussian's standard deviation of 0.48 meV, which is four spacings of the lower half of the modes. The modes have Bose–Einstein statistics, and the structure is frozen at every temperature. Anharmonicity, the long free paths of sound waves, any electrons' heat and a film's interfaces are left out.", "known_error": "It usually reads low, and it failed its check on changes. For about 35 chalcogenide glasses and films at room temperature, it gave a median of about 0.75 of the measured value, and 0.6 to 1.15 for eight in ten. Most bulk selenides read about 0.7, as did Ge₂Sb₂Te₅, the best-measured film, while one laboratory's films and two Te-rich glasses mostly read high. It followed the changes among bulk Ge–Ga–Se glasses, but among like tellurides it did worse than assuming none. Other temperatures are unchecked, and many such glasses soften or crystallise below 600 K.", "cautions": ["Some of these results are doubtful; see the notes after them."], "at_300_k_w_per_m_k": 0.158, "along_x_y_and_z_at_300_k_w_per_m_k": [0.129, 0.151, 0.195], "by_temperature_w_per_m_k": {"100 K": 0.139, "150 K": 0.149, "200 K": 0.154, "250 K": 0.157, "300 K": 0.158, "400 K": 0.16, "500 K": 0.161, "600 K": 0.161}, "notes_on_the_results": {"cautions": ["In this cell, some interpolated modes away from Γ are imaginary, and are left out."]}}, "dielectric_response": {"method": "Perturbation theory in r²SCAN+rVV10 by our DFT code, on one shifted k-point, with the ions' part from the harmonic modes at Γ. One soft mode can dominate that part in a cell.", "known_error": "These weren't checked against measurements, and defect levels in a quenched cell's gap can inflate them. In 99 chalcogenide cells the electronic constant was a median 6% above that of a method in VASP, and the static one 9%.", "electronic_dielectric_constant": 6.62, "static_dielectric_constant": 8.93, "mean_born_charges_e": {"As": 1.77, "S": -1.11, "Se": -0.9}}, "notes_on_the_results": {"remarks": ["One melt gave no relaxation. The relaxation stalled."]}, "run_times": ["r²SCAN+rVV10 relaxation, perturbation theory with a field and Allen–Feldman sums in our DFT code (98 atoms): 832 s on 16 vCPUs (AMD EPYC)."]}